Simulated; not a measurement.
{"formula": "Fe3Rh3Pd2", "space_group": "Immm", "property": "electric field gradients and quadrupole couplings", "method": {"name": "r²SCAN", "program": "our DFT code", "known_error": "In our tests on 74 crystals, none a known magnet or with a U, 83 quadrupole couplings lay typically 10% from the measured ones, but small ones can be far off, and in four salts with nearly degenerate d orbitals Fe's Mössbauer splittings were mostly 1.6 to 3 times too large."}, "notes": ["The gradients are for atoms at rest. Vzz is the tensor's principal value of largest size. A coupling is the size of eQVzz/h, for the isotope's tabulated quadrupole moment Q (Stone, IAEA, INDC(NDS)-0833, 2021). A site's number counts its element's sites in the structure's order.", "The gradient at Pd is what is left of large parts that cancel. In our repeats of gradients over 0.3 × 10²¹ V/m² that passed our other checks, our DFT code's and VASP's sizes differed by over a quarter at 3 of 36 sites of Pd and 12 of 55 of Pt.", "The gradients are those of the magnetic state, whose order, uneven filling of the orbitals or slight distortion can give a site a gradient or an asymmetry that the structure's symmetry forbids. Where it makes a site's atoms differ, the largest is given. An NQR line leaves out the hyperfine field of that order, which would split it.", "The remaining notes are on the crystal's structure and ground state.", "r²SCAN puts the magnetic metals Cr, Fe and Co too low in energy beside many of their compounds, so one that has been made can seem unstable, most of all where that element is among its competing phases.", "r²SCAN can give a metal moments that are too large, or that the real one lacks, and can choose the wrong order."], "caution": "The crystal's structure or ground state is in some doubt; see the notes after the results.", "structure": {"cell": {"a": 3.07, "b": 4.261, "c": 17.002}, "sites": [["Fe", "2a", 0, 0, 0], ["Fe", "4j", 0.5, 0, 0.3779], ["Rh", "2c", 0.5, 0.5, 0], ["Rh", "4j", 0.5, 0, 0.1207], ["Pd", "4i", 0, 0, 0.2625]], "relaxed_in": "r²SCAN", "starting_structure": "a calculated one from the Alexandria database"}, "values": {"sites": {"Fe1": {"Vzz_1e21_V_per_m2": -2.17, "asymmetry": 0.5}, "Fe2": {"Vzz_1e21_V_per_m2": 2.13, "asymmetry": 0.21}, "Rh1": {"Vzz_1e21_V_per_m2": 2.56, "asymmetry": 0.44}, "Rh2": {"Vzz_1e21_V_per_m2": 1.4, "asymmetry": 0.34}, "Pd": {"Vzz_1e21_V_per_m2": 2.84, "asymmetry": 0.01, "Vzz_axis": "along c", "isotope": "105Pd", "quadrupole_coupling_size_MHz": 45.2, "highest_NQR_line_MHz": 13.6}}}, "ground_state": {"method": "r²SCAN", "program": "our DFT code", "energy_above_hull_meV_per_atom": 50, "magnetic_order": "ferromagnetic"}, "notes_on_the_results": {"notes": ["By Löwdin's projections, Pd's d orbitals hold 9.32 electrons, and dxy + dx²−y² − (dxz + dyz)/2 − dz² is +0.03, with z along the axis of Vzz. These counts move charge from anions to cations, so they compare only between sites with like neighbours, and to about 0.03 electron. A positive imbalance makes Vzz more positive, but uneven p orbitals, which aren't counted, often outweigh it.", "At Fe1, Fe2, Rh1 and Rh2, a coarser mesh of k-points may change the gradient by up to a quarter, or by 0.04 × 10²¹ V/m² where it is small.", "The remaining notes are on the crystal's structure and ground state.", "The crystal's relaxation moved far from the starting structure.", "The ground state leaves out spin–orbit coupling, which is strong on Rh, and can change or remove the moments, and with them the order and any gap."]}, "run_times": {"this_property": ["Our DFT code, r²SCAN single point with electric field gradients, 2 runs (8 atoms, spin-polarised): 75 s (1,728 k-points) and 2.2 min (4,096 k-points) on 16 vCPUs (AMD EPYC).", "Our DFT code, r²SCAN single point (8 atoms, 768 k-points, spin-polarised): 46 s on 16 vCPUs (AMD EPYC).", "Together these used 68 vCPU-minutes."]}}